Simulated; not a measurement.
{"formula": "C15H15N3O2S", "space_group": "P-1", "property": "orbital make-up of the electronic states", "method": {"name": "r²SCAN+rVV10, with Löwdin's projections of the states", "program": "our DFT code", "known_error": "In our tests on 61 crystals, our DFT code and VASP agreed within 0.05 eV on a centre and 1 point on a share nine times in ten, but another choice of orbitals often changes a share by 10 to 60% of itself, and typically moves a centre by 0.1 eV, or by 0.3 for an early metal's d and 0.7 for a metal's p."}, "notes": ["Our DFT code projects the states on free atoms' orbitals, made orthogonal by Löwdin's method, and our own script averages over energy, so counts and shares are approximate.", "A shell's centre is the mean energy of the middle 80% of its filled states, over all its element's atoms, and its marks are the means around their 10% and 90% points. Its count includes its share of the bonds, so a formally empty shell has one too.", "Energies are from the valence-band top, and states are counted down to −12 eV. A shell may have gaps between its marks, so its centre is a mean and needn't be a level. Weight in a distant band can pull a mark far out, and the centre too.", "The shares of the highest filled and the lowest empty state are means over any states that are degenerate with them. Those within 0.3 eV can differ, since a flatter band nearby can outweigh that state.", "The rest of the states lies in shells that aren't named, such as most elements' outer s, or in no orbital, as between the atoms.", "The remaining notes are on the crystal's structure and ground state.", "In a crystal of molecules, the gap in r²SCAN+rVV10 was typically 35 to 45% narrower than by G₀W₀ in our tests."], "caution": "Some of these results are doubtful; see the notes after them.", "structure": {"cell": {"a": 4.762, "b": 10.806, "c": 13.865, "alpha": 75.31, "beta": 83.84, "gamma": 91.1}, "sites": [["C", "2i", 0.0484, 0.3479, 0.2833], ["C", "2i", 0.0181, 0.8333, 0.3502], ["C", "2i", 0.0751, 0.7051, 0.3606], ["C", "2i", 0.0332, 0.3162, 0.0915], ["C", "2i", 0.1122, 0.0798, 0.8212], ["C", "2i", 0.136, 0.5951, 0.878], ["C", "2i", 0.1294, 0.5802, 0.7808], ["C", "2i", 0.1273, 0.9012, 0.412], ["C", "2i", 0.2513, 0.6465, 0.4309], ["C", "2i", 0.2192, 0.2605, 0.2515], ["C", "2i", 0.2134, 0.2418, 0.1539], ["C", "2i", 0.3004, 0.8413, 0.4827], ["C", "2i", 0.3656, 0.7142, 0.4916], ["C", "2i", 0.3888, 0.1536, 0.117], ["C", "2i", 0.4433, 0.4095, 0.8096], ["H", "2i", 0.0544, 0.3615, 0.3578], ["H", "2i", 0.0249, 0.3016, 0.0172], ["H", "2i", 0.0194, 0.3482, 0.6851], ["H", "2i", 0.0801, 1.0009, 0.4035], ["H", "2i", 0.2973, 0.5468, 0.4386], ["H", "2i", 0.2342, 0.9676, 0.9507], ["H", "2i", 0.2722, 0.5398, 0.9285], ["H", "2i", 0.3068, 0.0479, 0.6952], ["H", "2i", 0.3012, 0.3514, 0.8725], ["H", "2i", 0.3919, 0.5405, 0.1637], ["H", "2i", 0.3787, 0.1498, 0.0393], ["H", "2i", 0.4603, 0.6524, 0.2339], ["H", "2i", 0.3863, 0.8932, 0.5311], ["H", "2i", 0.4995, 0.6685, 0.5474], ["H", "2i", 0.505, 0.1426, 0.2775], ["O", "2i", 0.287, 0.4976, 0.7429], ["O", "2i", 0.3931, 0.1955, 0.3145], ["N", "2i", 0.1588, 0.1018, 0.7205], ["N", "2i", 0.2723, 0.9911, 0.8736], ["N", "2i", 0.4423, 0.9179, 0.8279], ["S", "2i", 0.1255, 0.8458, 0.1167]], "relaxed_in": "r²SCAN+rVV10", "starting_structure": "a measured one from the Crystallography Open Database"}, "values": {"filled_shells": {"C 2p": {"electrons_per_atom": 2.7, "centre_eV": -5.44, "lower_mark_eV": -10.0, "upper_mark_eV": -1.4}, "H 1s": {"electrons_per_atom": 0.6, "centre_eV": -6.53, "lower_mark_eV": -10.6, "upper_mark_eV": -3.4}, "O 2p": {"electrons_per_atom": 4.4, "centre_eV": -5.18, "lower_mark_eV": -9.3, "upper_mark_eV": -1.7}, "N 2p": {"electrons_per_atom": 3.5, "centre_eV": -6.18, "lower_mark_eV": -10.9, "upper_mark_eV": -1.2}, "S 3p": {"electrons_per_atom": 4.4, "centre_eV": -1.64, "lower_mark_eV": -5.1, "upper_mark_eV": -0.4}}, "shares_within_0.3_eV_of_the_valence_band_top_percent": {"C 2p": 40, "N 2p": 27, "S 3p": 20, "O 2p": 11, "H 1s": 1, "the rest": 1}, "shares_within_0.3_eV_of_the_conduction_band_bottom_percent": {"C 2p": 64, "N 2p": 21, "S 3p": 6, "O 2p": 5, "H 1s": 1, "the rest": 4}, "shares_of_the_highest_filled_state_percent": {"C 2p": 38, "N 2p": 29, "S 3p": 21, "O 2p": 9, "H 1s": 1, "the rest": 2}, "shares_of_the_lowest_empty_state_percent": {"C 2p": 65, "N 2p": 19, "S 3p": 7, "O 2p": 3, "H 1s": 1, "the rest": 4}}, "ground_state": {"method": "r²SCAN+rVV10", "program": "our DFT code", "energy_above_hull_meV_per_atom": 234, "magnetic_order": "none"}, "notes_on_the_results": {"notes": ["What a shell has below the lowest energy that is counted, as in the 2s bands of N, O and F, is left out, so its count can be short. That limit may run through a band here, so the marks and centres of C 2p, H 1s and N 2p may depend on it.", "The remaining notes are on the crystal's structure and ground state.", "The crystal's relaxation moved far from the starting structure.", "Its volume ends 7% smaller than in the measured structure from which it began. The calculation leaves out thermal and zero-point expansion."]}, "run_times": {"this_property": ["Our DFT code, r²SCAN+rVV10 single point with density of states (72 atoms, 54 k-points, 360-point k-mesh for the density of states): 2.2 min on 16 vCPUs (AMD EPYC)."]}}